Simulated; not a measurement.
{"formula": "GaAlAs2", "space_group": "P-4m2", "property": "a dopant's or impurity's charge states, levels and formation energy", "of": {"defect": "Ir on Ga's site"}, "series": ["Guests on Ga's site in GaAlAs2 (P-4m2)", "Ir on Ga's site in different crystals"], "results": {"r²SCAN": {"method": {"name": "r²SCAN supercell at one k-point, searched from several starting structures in PBEsol, corrected for its size, and set against HSE06's band edges, with the energies of the states that are stable or nearly so from a larger supercell of 96 atoms at four k-points", "program": "VASP 6.6.1 for the supercells and the alignment of the band edges, and our DFT code for the host's permittivities, gap in HSE06 and competing phases, with our own scripts for the search, the relaxations and the size correction", "known_error": "As it's run here, against 33 measured levels of 4d and 5d metals on a site (21 in Si or Ge), this method was 0.18 eV off on average, or 14% of the gap (35% at worst), and mostly too high, where guessing mid-gap is 26% off. Any that it didn't find in the gap (5) count as at its edge. That passed our mark. The tests of the method as it's run here weren't blind: the calculation, and our rules for which values count, were refined after results on those cases had been seen, though nothing was fitted to them. Formation energies were checked only for 8 interstitial 3d metals in Si, and were 0.43 eV (16%) from measured ones on average, and mostly too low.", "formation_energies": "They are VASP's, all raised by 0.03 eV, which is our DFT code's difference from it on single points at a charge of 0, each with its own elements. That is because VASP's PAW files here are lighter."}, "values": {"host_band_gap_in_HSE06_eV": 1.85, "stable_charges": [2, 1, 0, -1], "transition_levels": [{"charges": "+2/+1", "above_valence_band_eV": 0.28, "below_conduction_band_eV": 1.57}, {"charges": "+1/0", "above_valence_band_eV": 0.69, "below_conduction_band_eV": 1.16}, {"charges": "0/-1", "above_valence_band_eV": 1.07, "below_conduction_band_eV": 0.77}], "formation_energy_with_fermi_level_at_valence_band_top_eV": {"+2": 2.14, "+1": 2.42, "0": 3.1, "-1": 4.18, "-2": 6.05, "-3": 8.43}, "formation_energy_with_fermi_level_in_mid_gap_eV": 3.1, "growth_for_these_energies": {"favours_the_defect": "most", "chemical_potentials_from_elements_at_0_K_eV": {"Ir": -1.11, "Ga": -0.62}, "in_equilibrium_with": ["solid GaAs from the Materials Project", "solid IrAs₃ from the Materials Project", "solid AlAs from the Materials Project", "solid IrAl from the Materials Project"]}, "unpaired_electrons": {"+2": 0, "+1": 1, "0": null, "-1": null}, "capture_of_a_carrier": {"check_of_the_relaxation_energy": {"method": "r²SCAN in VASP, on its own structures, corrected for each cell's size", "in_the_first_supercell_at_one_k_point_eV": 0.13, "in_96_atoms_with_four_k_points_eV": 0.13}, "charge_before": -1, "captures": "hole", "zero_phonon_line_eV": 1.08, "relaxation_energy_eV": 0.13, "mean_phonon_energy_meV": 29, "huang_rhys_factor": 4.4, "classical_barrier_to_nonradiative_capture_eV": 1.76, "emission_peak_if_radiative_eV": 0.95, "emission_width_at_300_K_eV": 0.2}}, "bader_charges": {"method": "Bader's partition of r²SCAN's density in our DFT code, on VASP's structures and spins, in units of e. They are usually much smaller than formal charges.", "by_the_cell's_charge": {"+2": {"guest": -0.19, "atom_that_it_replaces": 0.78, "nearest_neighbours": [{"element": "As", "count": 4, "mean_charge": -0.97, "in_the_perfect_crystal": -1.45}]}, "+1": {"guest": -0.2, "atom_that_it_replaces": 0.78, "nearest_neighbours": [{"element": "As", "count": 4, "mean_charge": -1.07, "in_the_perfect_crystal": -1.45}]}, "0": {"guest": -0.22, "atom_that_it_replaces": 0.78, "nearest_neighbours": [{"element": "As", "count": 4, "mean_charge": -1.17, "in_the_perfect_crystal": -1.45}]}, "−1": {"guest": -0.24, "atom_that_it_replaces": 0.78, "nearest_neighbours": [{"element": "As", "count": 4, "mean_charge": -1.28, "in_the_perfect_crystal": -1.45}]}}}, "second_code": {"method": "Our DFT code repeated the stable states in r²SCAN as single points on VASP's structures and spins, with its own PAW files and its own energies of the elements. It then searched each for a lower electronic state, with the spin free and the atoms held. The structures, the band edges, any change in a larger supercell and any hydrogen-like estimate are taken from the first calculation, so those aren't checked.", "levels_above_valence_band": {"(+2/+1)": {"VASP_eV": 0.28, "dft_eV": 0.29, "difference_as_percent_of_the_gap": 0.5}, "(+1/0)": {"VASP_eV": 0.69, "dft_eV": 0.69, "difference_as_percent_of_the_gap": 0.0}, "(0/−1)": {"VASP_eV": 1.07, "dft_eV": 1.07, "difference_as_percent_of_the_gap": -0.1}}, "formation_energy_from_the_elements_in_mid_gap": {"VASP_eV": 2.58, "dft_eV": 2.61, "difference_as_percent": 1.0}, "search_by_charge": {"+2": "It found no state more than 0.05 eV lower.", "+1": "It found no state more than 0.05 eV lower.", "0": "It found no state more than 0.05 eV lower.", "−1": "It found no state more than 0.05 eV lower."}}, "g0w0": {"method": "Our DFT code ran G₀W₀ from r²SCAN, without spin–orbit coupling, on the host's own cell, with a k-mesh of 4×4×3, and on the defect's closed shells, with the supercell's 48 sites and one k-point. A closed shell's quasiparticle gives the level with the atoms held, and our own code corrects that for the cell's size, taking its charge as a point. VASP's energy of the relaxation that follows is added where an electron leaves, and subtracted where one arrives. A level that takes several electrons at once is the mean of its steps. These levels weren't converged in the cell's size or checked against measurements, and a d or f level can depend strongly on the functional from which G₀W₀ starts.", "host's_gap_eV": 2.04, "levels": {"(+2/+1)": {"r²SCAN's_level_as_percent_of_HSE06's_gap": 15, "G₀W₀'s_level_above_its_valence_band_eV": 0.3, "as_percent_of_its_gap": 15, "steps": [{"from_charge": 2, "to_charge": 1, "G₀W₀'s_level_with_the_atoms_held_eV": 0.43, "r²SCAN's_relaxation_energy_eV": 0.15, "change_in_a_larger_supercell_eV": 0.02}]}}}}, "HSE06": {"method": {"name": "HSE06 supercell at one k-point, with the atoms relaxed from where r²SCAN left them after a search in PBEsol, and corrected for its size, with r²SCAN's changes of energy in a larger supercell of 96 atoms at four k-points", "program": "Our DFT code, after the semilocal runs in VASP 6.6.1, with our own scripts for the search, the relaxations and the size correction", "known_error": "As it's run here, against 33 measured levels of 4d and 5d metals on a site (21 in Si or Ge), this method was 0.12 eV off on average, or 10% of the gap (32% at worst), and mostly too high, where guessing mid-gap is 26% off. Any that it didn't find in the gap (6) count as at its edge. That passed our mark. The tests of the method as it's run here weren't blind: the calculation, and our rules for which values count, were refined after results on those cases had been seen, though nothing was fitted to them."}, "values": {"host_band_gap_eV": 1.85, "stable_charges": [2, 1, 0, -1], "transition_levels": [{"charges": "+2/+1", "above_valence_band_eV": 0.19, "below_conduction_band_eV": 1.66}, {"charges": "+1/0", "above_valence_band_eV": 0.62, "below_conduction_band_eV": 1.22}, {"charges": "0/-1", "above_valence_band_eV": 1.0, "below_conduction_band_eV": 0.84}], "capture_of_a_carrier": {"check_of_the_relaxation_energy": {"method": "r²SCAN in VASP, on its own structures, corrected for each cell's size", "in_the_first_supercell_at_one_k_point_eV": 0.13, "in_96_atoms_with_four_k_points_eV": 0.13}, "charge_before": -1, "captures": "hole", "zero_phonon_line_eV": 1.0, "relaxation_energy_eV": 0.15, "mean_phonon_energy_meV": 31, "huang_rhys_factor": 4.9, "classical_barrier_to_nonradiative_capture_eV": 1.2, "emission_peak_if_radiative_eV": 0.85, "emission_width_at_300_K_eV": 0.22}}, "second_code": {"method": "For a random sample, VASP repeated this study in HSE06 with its own PAW files, from the same structures of r²SCAN's, which it relaxed. It shares the host's gap, the step from the supercell's k-point to the valence-band top, the permittivity and r²SCAN's changes in a larger supercell. It tried only the spins that r²SCAN had, and made no search for a lower state.", "levels_above_valence_band": {"(+2/+1)": {"dft_eV": 0.19, "VASP_eV": 0.19, "difference_as_percent_of_the_gap": 0.4}, "(+1/0)": {"dft_eV": 0.62, "VASP_eV": 0.63, "difference_as_percent_of_the_gap": 0.3}, "(0/−1)": {"dft_eV": 1.0, "VASP_eV": 1.01, "difference_as_percent_of_the_gap": 0.2}}, "formation_energy_from_the_elements_in_mid_gap": {"dft_eV": 2.52, "VASP_eV": 2.48, "difference_as_percent": -1.7}}}, "DD-RSH-CAM": {"method": {"name": "DD-RSH-CAM supercell at one k-point, with the atoms relaxed from where r²SCAN left them after a search in PBEsol, and corrected for its size, with r²SCAN's changes of energy in a larger supercell of 96 atoms at four k-points", "program": "Our DFT code, after the semilocal runs in VASP 6.6.1, with our own scripts for the search, the relaxations and the size correction", "known_error": "As it's run here, against 31 measured levels of 4d and 5d metals on a site (21 in Si or Ge), this method was 0.17 eV off on average, or 13% of the gap (32% at worst), and mostly too high, where guessing mid-gap is 25% off. Any that it didn't find in the gap (6) count as at its edge. That passed our mark. It gave no value for 2 more. The tests of the method as it's run here weren't blind: the calculation, and our rules for which values count, were refined after results on those cases had been seen, though nothing was fitted to them."}, "values": {"host_band_gap_eV": 2.01, "stable_charges": [2, 1, 0, -1, -2], "transition_levels": [{"charges": "+2/+1", "above_valence_band_eV": 0.24, "below_conduction_band_eV": 1.78}, {"charges": "+1/0", "above_valence_band_eV": 0.65, "below_conduction_band_eV": 1.36}, {"charges": "0/-1", "above_valence_band_eV": 1.02, "below_conduction_band_eV": 1.0}, {"charges": "-1/-2", "above_valence_band_eV": 1.94, "below_conduction_band_eV": 0.08}], "capture_of_a_carrier": {"check_of_the_relaxation_energy": {"method": "r²SCAN in VASP, on its own structures, corrected for each cell's size", "in_the_first_supercell_at_one_k_point_eV": 0.13, "in_96_atoms_with_four_k_points_eV": 0.13}, "charge_before": -1, "captures": "hole", "zero_phonon_line_eV": 1.02, "relaxation_energy_eV": 0.16, "mean_phonon_energy_meV": 31, "huang_rhys_factor": 5.1, "classical_barrier_to_nonradiative_capture_eV": 1.16, "emission_peak_if_radiative_eV": 0.86, "emission_width_at_300_K_eV": 0.22}}, "second_code": {"method": "For a random sample, VASP repeated this study in DD-RSH-CAM with its own PAW files, from the same structures of r²SCAN's, which it relaxed. It shares the host's gap, the step from the supercell's k-point to the valence-band top, the permittivity and r²SCAN's changes in a larger supercell. It tried only the spins that r²SCAN had, and made no search for a lower state."}}}, "agreement": "The functionals r²SCAN, HSE06 and DD-RSH-CAM agree that this defect can turn positive (a donor level) or negative (an acceptor level), but not on its charges: in r²SCAN and HSE06 it is stable at a charge of +2, +1, 0 and −1; in DD-RSH-CAM at +2, +1, 0, −1 and −2. A level counts here however deep it is, and needn't dope the crystal. Of the levels that can be compared, (0/−1) differs most: r²SCAN, HSE06 and DD-RSH-CAM put it 58%, 54% and 51% of the way up their gaps, and differ by 7% of the gap. These results aren't independent: the hybrids start from r²SCAN's structures and spins, or from each other's, and try no other charge, and r²SCAN takes HSE06's band edges.", "formation_energy_from_the_elements_in_mid_gap": {"about": "The guest comes from its element at 0 K, and any atom that it replaces returns to its own, so no compound limits their chemical potentials. The Fermi level is in the middle of HSE06's gap, and each method has its own lowest charge there. The elements have r²SCAN's structures and magnetic orders in each method, but for weak moments and moves worth under 0.05 eV, and any change that r²SCAN found in a larger supercell is added in each. Unless it's noted otherwise, the r²SCAN and rev-vdW-DF2 values are VASP's, shifted by our DFT code's difference from it on single points in r²SCAN. The HSE06 value comes from the same code and supercells as its levels, with no dispersion forces. The rev-vdW-DF2 value comes from single points in VASP on r²SCAN's structures and spins, at each charge within 0.5 eV of the lowest in r²SCAN. HSE06's and rev-vdW-DF2's formation energies haven't been checked against measurements. HSE06's value rests on elemental Ir, and a hybrid is poorly suited to a metal with partly filled d bands.", "r²SCAN": {"program": "VASP, shifted towards our DFT code", "charge": 0, "energy_eV": 2.61}, "HSE06": {"program": "our DFT code", "charge": 0, "energy_eV": 2.52, "by_charge_with_fermi_level_at_valence_band_top_eV": {"+2": 1.72, "+1": 1.9, "0": 2.52, "−1": 3.53}}, "rev-vdW-DF2": {"program": "VASP, shifted towards our DFT code", "charge": 0, "energy_eV": 2.58}, "agreement": {"on_the_sign": "they agree", "spread_eV": 0.09, "spread_as_percent_of_the_mean_size": 4}}, "explaining_quantities": {"about": "These are for the first supercell, and the charges that came out stable, except those whose energy is only an estimate. Each functional relaxes from the last one's structure, and stops once it's predicted to gain under 8 meV more (16 in r²SCAN, after its first step), so distances may be a few hundredths of an Å off its own minimum, or still the last one's. One k-point can split bonds that should be equal, by as much as 6% for a soft centre in a narrow gap, and so a splitting of that size doesn't show a real distortion. A guest's move off its site may be false too. Orbitals are Kohn–Sham ones at the supercell's one k-point, which misses the band edges, and count from that functional's own valence-band top with no correction for the cell's charge, so they aren't transition levels. The nearest atoms needn't all be bonded.", "host_band_edges_on_r²SCAN's_structure_with_the_mean_potentials_aligned": {"r²SCAN": {"valence_band_top_eV": 0.0, "conduction_band_bottom_eV": 1.45}, "HSE06": {"valence_band_top_eV": -0.2, "conduction_band_bottom_eV": 1.65}}, "host_static_permittivity_in_r²SCAN_principal_values": [11.8, 11.8, 11.8], "r²SCAN": {"moments_and_shares": "within VASP's atomic spheres", "nearest_atoms_of_the_replaced_atom_Å": {"As": [2.46, 2.46, 2.46, 2.46]}, "by_charge": {"+2": {"nearest_atoms_Å": {"As": [2.38, 2.38, 2.39, 2.4]}, "guest_off_its_site_Å": 0.06, "largest_move_of_a_host_atom_Å": 0.12, "the_cell's_moment_μB": 0, "highest_filled_orbital": {"eV": -0.4, "percent_on_the_guest": 7}, "lowest_empty_orbital": {"eV": 0.54, "percent_on_the_guest": 46}}, "+1": {"nearest_atoms_Å": {"As": [2.4, 2.4, 2.41, 2.41]}, "guest_off_its_site_Å": 0.04, "largest_move_of_a_host_atom_Å": 0.12, "the_cell's_moment_μB": 1, "moment_on_the_guest_μB": 0.4, "highest_filled_orbital": {"eV": 0.32, "percent_on_the_guest": 43}, "lowest_empty_orbital": {"eV": 0.68, "percent_on_the_guest": 48}}, "0": {"is_settled": false, "nearest_atoms_Å": {"As": [2.41, 2.41, 2.43, 2.43]}, "guest_off_its_site_Å": 0.01, "largest_move_of_a_host_atom_Å": 0.08, "the_cell's_moment_μB": 2, "moment_on_the_guest_μB": 0.84, "highest_filled_orbital": {"eV": 0.5, "percent_on_the_guest": 45}, "lowest_empty_orbital": {"eV": 1.01, "percent_on_the_guest": 45}}, "-1": {"is_settled": false, "nearest_atoms_Å": {"As": [2.43, 2.44, 2.44, 2.44]}, "guest_off_its_site_Å": 0.02, "largest_move_of_a_host_atom_Å": 0.04, "the_cell's_moment_μB": 3, "moment_on_the_guest_μB": 1.3, "highest_filled_orbital": {"eV": 0.86, "percent_on_the_guest": 43}, "lowest_empty_orbital": {"eV": 1.39, "percent_on_the_guest": 56}}}}, "HSE06": {"moments_and_shares": "Hirshfeld's and Voronoi's, in our DFT code", "nearest_atoms_of_the_replaced_atom_Å": {"As": [2.46, 2.46, 2.46, 2.46]}, "by_charge": {"+2": {"nearest_atoms_Å": {"As": [2.36, 2.37, 2.38, 2.38]}, "guest_off_its_site_Å": 0.05, "largest_move_of_a_host_atom_Å": 0.14, "the_cell's_moment_μB": 0, "highest_filled_orbital": {"eV": -0.43, "percent_on_the_guest": 4}, "lowest_empty_orbital": {"eV": 0.9, "percent_on_the_guest": 28}}, "+1": {"nearest_atoms_Å": {"As": [2.38, 2.38, 2.39, 2.39]}, "guest_off_its_site_Å": 0.05, "largest_move_of_a_host_atom_Å": 0.14, "the_cell's_moment_μB": 1, "moment_on_the_guest_μB": 0.44, "highest_filled_orbital": {"eV": 0.19, "percent_on_the_guest": 24}, "lowest_empty_orbital": {"eV": 1.06, "percent_on_the_guest": 32}}, "0": {"nearest_atoms_Å": {"As": [2.39, 2.4, 2.41, 2.42]}, "guest_off_its_site_Å": 0.02, "largest_move_of_a_host_atom_Å": 0.12, "the_cell's_moment_μB": 2, "moment_on_the_guest_μB": 0.94, "highest_filled_orbital": {"eV": 0.38, "percent_on_the_guest": 27}, "lowest_empty_orbital": {"eV": 1.38, "percent_on_the_guest": 31}}, "-1": {"nearest_atoms_Å": {"As": [2.42, 2.42, 2.43, 2.43]}, "guest_off_its_site_Å": 0.01, "largest_move_of_a_host_atom_Å": 0.05, "the_cell's_moment_μB": 3, "moment_on_the_guest_μB": 1.47, "highest_filled_orbital": {"eV": 0.76, "percent_on_the_guest": 26}, "lowest_empty_orbital": {"eV": 1.81, "percent_on_the_guest": 35}}}}, "DD-RSH-CAM": {"moments_and_shares": "Hirshfeld's and Voronoi's, in our DFT code", "nearest_atoms_of_the_replaced_atom_Å": {"As": [2.46, 2.46, 2.47, 2.47]}, "by_charge": {"+2": {"nearest_atoms_Å": {"As": [2.35, 2.35, 2.36, 2.37]}, "guest_off_its_site_Å": 0.05, "largest_move_of_a_host_atom_Å": 0.15, "the_cell's_moment_μB": 0, "highest_filled_orbital": {"eV": -0.43, "percent_on_the_guest": 3}, "lowest_empty_orbital": {"eV": 1.03, "percent_on_the_guest": 27}}, "+1": {"nearest_atoms_Å": {"As": [2.37, 2.37, 2.38, 2.39]}, "guest_off_its_site_Å": 0.04, "largest_move_of_a_host_atom_Å": 0.15, "the_cell's_moment_μB": 1, "moment_on_the_guest_μB": 0.46, "highest_filled_orbital": {"eV": 0.17, "percent_on_the_guest": 22}, "lowest_empty_orbital": {"eV": 1.17, "percent_on_the_guest": 30}}, "0": {"nearest_atoms_Å": {"As": [2.38, 2.39, 2.41, 2.41]}, "guest_off_its_site_Å": 0.02, "largest_move_of_a_host_atom_Å": 0.13, "the_cell's_moment_μB": 2, "moment_on_the_guest_μB": 0.99, "highest_filled_orbital": {"eV": 0.34, "percent_on_the_guest": 24}, "lowest_empty_orbital": {"eV": 1.46, "percent_on_the_guest": 29}}, "-1": {"nearest_atoms_Å": {"As": [2.42, 2.42, 2.43, 2.43]}, "guest_off_its_site_Å": 0.01, "largest_move_of_a_host_atom_Å": 0.05, "the_cell's_moment_μB": 3, "moment_on_the_guest_μB": 1.55, "highest_filled_orbital": {"eV": 0.7, "percent_on_the_guest": 23}, "lowest_empty_orbital": {"eV": 1.96, "percent_on_the_guest": 34}}, "-2": {"nearest_atoms_Å": {"As": [2.4, 2.41, 2.41, 2.42]}, "guest_off_its_site_Å": 0.16, "largest_move_of_a_host_atom_Å": 0.15, "the_cell's_moment_μB": 2, "moment_on_the_guest_μB": 1.09, "highest_filled_orbital": {"eV": 1.09, "percent_on_the_guest": 28}, "lowest_empty_orbital": {"eV": 2.34, "percent_on_the_guest": 29}}}}}, "structure": {"host": {"relaxed_in": "r²SCAN", "relaxed_by": "our DFT code", "cell": {"a": 4.014, "c": 5.669}, "sites": [["Ga", "1a", 0, 0, 0], ["Al", "1c", 0.5, 0.5, 0.5], ["As", "2g", 0, 0.5, 0.2507]], "starting_structure": "an ordered model of a disordered alloy, made by putting other elements into a structure from the Materials Project or the Crystallography Open Database and relaxing it with the learned potential PET-OMat"}, "defect_in_r²SCAN": {"supercell_vectors_Å": [[-4.014, -8.028, -5.669], [4.014, -8.028, 5.669], [-8.028, 4.014, 5.669]], "the_16_nearest_atoms_from_the_guest_by_charge_Å": {"+2": [["As", -1.93, 0.0, -1.4], ["As", 1.92, 0.01, -1.41], ["As", -0.03, 1.99, 1.33], ["As", -0.01, -2.0, 1.32], ["Al", 2.03, 1.97, 2.77], ["Al", 2.03, -1.98, 2.78], ["Al", -2.05, -1.99, 2.79], ["Al", -2.06, 1.99, 2.8], ["Ga", 4.02, -0.01, 0.0], ["Al", 1.95, -2.04, -2.89], ["Ga", -4.04, 0.01, 0.01], ["Al", -1.97, 2.05, -2.89], ["Al", -1.97, -2.04, -2.9], ["Al", 1.97, 2.05, -2.89], ["Ga", 0.01, 4.07, -0.11], ["Ga", -0.01, -4.07, -0.12]], "+1": [["As", -1.89, 0.0, -1.48], ["As", 1.91, 0.01, -1.45], ["As", 0.04, 1.95, 1.42], ["As", 0.04, -1.95, 1.42], ["Ga", -3.94, 0.01, -0.01], ["Ga", 3.98, 0.0, -0.01], ["Ga", 0.01, -3.98, -0.06], ["Ga", 0.05, 3.99, -0.06], ["Al", -2.0, -1.99, 2.83], ["Al", -2.0, 2.0, 2.84], ["Al", 2.06, 2.0, 2.84], ["Al", 2.06, -1.99, 2.85], ["Al", -1.95, -2.04, -2.91], ["Al", -1.96, 2.05, -2.9], ["Al", 2.0, -2.03, -2.9], ["Al", 2.01, 2.03, -2.9]], "0, not settled": [["As", -0.01, 1.93, 1.44], ["As", 0.0, -1.93, 1.44], ["As", -1.98, 0.01, -1.4], ["As", 1.98, -0.01, -1.4], ["Ga", 0.0, -3.97, -0.02], ["Ga", -0.01, 3.97, -0.02], ["Al", 2.0, 1.99, -2.85], ["Al", -2.0, -2.0, -2.85], ["Al", 2.02, 2.0, 2.84], ["Ga", -4.02, 0.0, -0.02], ["Al", -2.02, -1.99, 2.84], ["Ga", 4.02, 0.0, -0.01], ["Al", 2.0, -2.0, -2.85], ["Al", -2.01, 2.01, -2.85], ["Al", 2.03, -1.99, 2.85], ["Al", -2.03, 2.0, 2.85]], "-1, not settled": [["As", -1.98, -0.01, -1.41], ["As", 1.98, 0.0, -1.42], ["As", 0.0, 1.99, 1.4], ["As", 0.0, -2.0, 1.4], ["Al", 1.99, 2.02, 2.81], ["Al", 1.99, -2.02, 2.81], ["Al", -2.0, -2.01, 2.81], ["Al", -2.0, 2.02, 2.81], ["Ga", 4.0, 0.01, -0.03], ["Al", -2.02, 1.99, -2.83], ["Ga", -0.01, -4.01, 0.01], ["Al", 2.01, -1.99, -2.84], ["Ga", -0.01, 4.01, 0.01], ["Ga", -4.01, 0.0, -0.04], ["Al", 2.01, 1.99, -2.84], ["Al", -2.02, -1.99, -2.83]]}}}, "notes": {"on all the methods": ["Charges from +2 to −4 were calculated, in a supercell of 48 atoms whose images lie 10.6 Å apart. There, at one mean-value k-point, away from Γ, VASP relaxed 45 defect structures with PBEsol, and then, with r²SCAN, the best at each charge that the defect held. A relaxation stops, often at its first step in the second functional, once it is predicted to gain under 4 meV more in the first or 8 meV in the second (16 after its first step), and that gain is counted. One that runs out of steps may have up to 50 meV left. The size correction (after Kumagai and Oba) uses a static permittivity of 11.8. Of the structures in PBEsol, 20 began from random distortions, at charges of +2, +1, 0, −1 and −2. Where PBEsol left other forms near the best there, the lowest few were relaxed in r²SCAN too. That stage found no clearly lower state that is counted.", "An electron that might trap itself beside it wasn't sought.", "Only the nearest neighbours are listed, so longer bonds may be left out.", "Every value leaves out spin–orbit coupling, which in r²SCAN narrows the host's gap by 0.10 eV (7%). It is strong in the 5d shell of Ir, so any level or spin that involves that shell is less sure.", "The host was relaxed with its symmetry kept. On a coarser k-mesh that both codes took, VASP's gap with the supercell's PAW files differs from our DFT code's in HSE06 by −0.003 eV (−0.2%), and in DD-RSH-CAM by −0.003 eV (−0.2%).", "DD-RSH-CAM's share of exact exchange comes from the electronic permittivity in r²SCAN, and wasn't made self-consistent. Fitted to the screening in the random-phase approximation on r²SCAN's bands, its inverse range is 1.20 Å⁻¹.", "The search can still miss a lower structure. In 91 settled defects of a random sample, twelve further random starting structures at each charge that they held lowered the least energy at some Fermi level by over 0.1 eV in 11, in r²SCAN's first supercell. The median of those falls was 0.4 eV (17% of the gap), and the largest 1.9 eV. Counting unstable charges too, 27 of 424 states fell by over 0.1 eV. This record's values include no such further random structures.", "To scale any error here, 0.1 eV is 5.4% of this crystal's gap in HSE06. The tests and other runs of ours that the methods' notes cite mostly used earlier builds of the programs."], "on r²SCAN": ["Aligned by the mean electrostatic potential, HSE06's valence-band top lies 0.20 eV below r²SCAN's, and its conduction-band bottom 0.19 eV above r²SCAN's, whose gap is 1.45 eV with the supercell's settings. Unless it is said below, a deep level stays put while those edges move, so its depth changes by that edge's shift.", "With r²SCAN, VASP also relaxed the states that are stable or nearly so in a larger supercell, of 96 atoms whose images lie 13.9 Å apart, and corrected them likewise. That changed their energies by +0.15 eV at +2, +0.17 eV at +1, +0.20 eV at 0, +0.03 eV at −1 and +0.01 eV at −2. In that cell they and the perfect crystal were last relaxed with four k-points in place of one, which by itself changed their energies by up to 0.11 eV. The results include those changes, while the structures and the relaxation that follows a capture are the first cell's. Any other charge takes the change of the nearest one that was repeated. Counting from the valence-band top, the first cell alone gave (+2/+1) at 0.26 eV; (+1/0) at 0.65 eV; (0/−1) at 1.25 eV. A still larger cell might move (0/−1) and the formation energy by up to as much again, either way.", "At a charge of 0, with two unpaired electrons and 66% of the atoms' spin on one Ir, it has 4 As at 2.42 Å, where Ga had 4 As at 2.46 Å. At a charge of −1, with three unpaired electrons and 66% of the atoms' spin on one Ir, it has 4 As at 2.44 Å, where Ga had 4 As at 2.46 Å. At a charge of +1, with one unpaired electron and 64% of the atoms' spin on one Ir, it has 4 As at 2.41 Å, where Ga had 4 As at 2.46 Å. At a charge of +2, it has 4 As at 2.39 Å, where Ga had 4 As at 2.46 Å.", "These energies put the crystal 4 meV per atom above its competing phases of other formulas, which is within the functional's error, so it is taken as level with them, which narrows the chemical potentials' range or fixes them.", "At a charge of −1 the defect can capture a hole from the valence-band top, which frees 1.08 eV. The atoms then move, by 1.5 amu^½ Å in mass-weighted distance, and give 0.13 eV to phonons, so the emission peaks at 0.95 eV. Of that relaxation, 0.03 eV is the correction for the cell's size, mostly for the ions' polarisation beyond it. The motion and its forces are only those within the cell. By the forces that set off that motion, the phonons' mean energy is 29 meV, and so the Huang–Rhys factor is 4.4. That makes the band 0.14 eV wide at half its height in the cold, and 0.20 eV at 300 K. The two states' parabolas cross 1.8 eV up, which is the classical barrier to capture without light. Any error in HSE06's gap passes into these energies. Stiff modes rule the phonons' mean energy, so the Huang–Rhys factor is a lower bound. This isn't the light of a transition within Ir's own d or f shells, which wasn't calculated. In our tests of an earlier version of this method in GaN, emission peaks were 0.15 to 0.9 eV too low, or 4 to 26% of its gap.", "Where Ir has a partly filled d or f shell, its levels are less sure, since r²SCAN misplaces such a shell. The spin isn't settled, since in the first supercell, with no unpaired electrons the charge of 0 lies only about 0.09 eV higher than with two; and with one unpaired electron the charge of −1 lies only about 0.04 eV higher than with three. That near the valence-band top, and at so high a charge, (+2/+1) may not lie in the gap at all, given the error of the correction for the cell's size.", "With the Fermi level at the valence-band top, the formation energy is 11.40 eV at a charge of −4. By these runs that charge is never stable, and in a larger cell the defect may not keep it.", "The chemical potentials rest on energies at 0 K in r²SCAN, by our DFT code, of the elements, the host and any competing phases, each relaxed within its symmetry and searched for lower magnetic states in small cells. Those phases were picked from lists of known and predicted crystals by earlier calculations and learned potentials' estimates, so one may have been missed. Unmeasured cells that seem to be only the host with a little of the guest weren't counted."], "on HSE06": ["Our DFT code then relaxed the perfect cell and ten of the defect's structures in HSE06, on the same lattice. The perfect cell's atoms hardly moved. The valence-band top and the gap of 1.85 eV are HSE06's by our DFT code for the crystal's own cell, whose atoms were relaxed likewise, but on a k-mesh and with its symmetry kept. That hardly changed the gap.", "At each structure's end our DFT code searched for a lower electronic state, with the net spin free. The atoms were held in that search, so it can miss a state that is lower only once they have moved. For the states that count it found none more than 0.03 eV lower.", "With r²SCAN, VASP also relaxed the states that are stable or nearly so in a larger supercell, of 96 atoms whose images lie 13.9 Å apart, and corrected them likewise. That changed their energies by +0.15 eV at +2, +0.17 eV at +1, +0.20 eV at 0, +0.03 eV at −1 and +0.01 eV at −2. In that cell they and the perfect crystal were last relaxed with four k-points in place of one, which by itself changed their energies by up to 0.11 eV. HSE06 wasn't run in that cell, and its energies at those charges are given the same changes. A still larger cell might move a level by up to as much again, either way. Any other charge takes the change of the nearest one that was repeated.", "As the Fermi level rises through the gap, the defect's charge goes from +2 to +1, then 0, then −1. (+2/+1) lies 0.19 eV above the valence-band top and 1.66 eV below the conduction-band bottom. (+1/0) lies 0.62 eV above the valence-band top and 1.22 eV below the conduction-band bottom. (0/−1) lies 1.00 eV above the valence-band top and 0.84 eV below the conduction-band bottom.", "Counting from the valence-band top, the study from r²SCAN's energies, in the same gap, has (+2/+1) at 0.28 eV; (+1/0) at 0.69 eV; (0/−1) at 1.08 eV.", "At a charge of 0, with two unpaired electrons and 47% of the atoms' spin on one Ir, it has 4 As at 2.40 Å, where Ga had 4 As at 2.46 Å. At a charge of +1, with one unpaired electron and 44% of the atoms' spin on one Ir, it has 4 As at 2.39 Å, where Ga had 4 As at 2.46 Å. At a charge of −1, with three unpaired electrons and 49% of the atoms' spin on one Ir, it has 4 As at 2.42 Å, where Ga had 4 As at 2.46 Å. At a charge of +2, it has 4 As at 2.37 Å, where Ga had 4 As at 2.46 Å.", "The defect's own relaxation in HSE06 gained 0.01 eV at +2, 0.01 eV at +1, 0.01 eV at 0, 0.00 eV at −1, 0.01 eV at −2, 0.01 eV at −3 and 0.01 eV at −4.", "At a charge of −1 the defect can capture a hole from the valence-band top, which frees 1.00 eV. The atoms then move, by 1.8 amu^½ Å in mass-weighted distance, and give 0.15 eV to phonons, so the emission peaks at 0.85 eV. Of that relaxation, 0.03 eV is the correction for the cell's size, mostly for the ions' polarisation beyond it. The motion and its forces are only those within the cell. By the forces that set off that motion, the phonons' mean energy is 31 meV, and so the Huang–Rhys factor is 4.9. That makes the band 0.16 eV wide at half its height in the cold, and 0.22 eV at 300 K. The two states' parabolas cross 1.2 eV up, which is the classical barrier to capture without light. Any error in HSE06's gap passes into these energies. Stiff modes rule the phonons' mean energy, so the Huang–Rhys factor is a lower bound. This isn't the light of a transition within Ir's own d or f shells, which wasn't calculated. This hybrid's light, as it's calculated here, wasn't checked against measurement.", "Where Ir has a partly filled d or f shell, its levels are less sure, since its starting structures and spins come from semilocal functionals, and a hybrid too can misplace such a shell. That near the valence-band top, and at so high a charge, (+2/+1) may not lie in the gap at all, given the error of the correction for the cell's size."], "on DD-RSH-CAM": ["Our DFT code then relaxed the perfect cell and ten of the defect's structures in DD-RSH-CAM, on the same lattice. The perfect cell's atoms moved by up to 0.01 Å, which gained 0.01 eV, and the defect's structures were given the same moves beforehand. The valence-band top and the gap of 2.01 eV are DD-RSH-CAM's by our DFT code for the crystal's own cell, whose atoms were relaxed likewise, but on a k-mesh and with its symmetry kept. That narrowed the gap by 0.01 eV. DD-RSH-CAM's share of exact exchange falls from 100% at short range to 10% at long range, which is the inverse of the crystal's electronic permittivity, and is half way between at 0.4 Å.", "At each structure's end our DFT code searched for a lower electronic state, with the net spin free. The atoms were held in that search, so it can miss a state that is lower only once they have moved. For the states that count it found none more than 0.03 eV lower.", "With r²SCAN, VASP also relaxed the states that are stable or nearly so in a larger supercell, of 96 atoms whose images lie 13.9 Å apart, and corrected them likewise. That changed their energies by +0.15 eV at +2, +0.17 eV at +1, +0.20 eV at 0, +0.03 eV at −1 and +0.01 eV at −2. In that cell they and the perfect crystal were last relaxed with four k-points in place of one, which by itself changed their energies by up to 0.11 eV. DD-RSH-CAM wasn't run in that cell, and its energies at those charges are given the same changes. A still larger cell might move a level by up to as much again, either way. Any other charge takes the change of the nearest one that was repeated.", "As the Fermi level rises through the gap, the defect's charge goes from +2 to +1, then 0, then −1, then −2. (+2/+1) lies 0.24 eV above the valence-band top and 1.78 eV below the conduction-band bottom. (+1/0) lies 0.65 eV above the valence-band top and 1.36 eV below the conduction-band bottom. (0/−1) lies 1.02 eV above the valence-band top and 1.00 eV below the conduction-band bottom. (−1/−2) lies 1.94 eV above the valence-band top and 0.08 eV below the conduction-band bottom.", "Counting from the valence-band top, the study from r²SCAN's energies, in HSE06's gap of 1.8 eV, has (+2/+1) at 0.28 eV; (+1/0) at 0.69 eV; (0/−1) at 1.08 eV. That puts (+2/+1) 1.57 eV, (+1/0) 1.16 eV and (0/−1) 0.77 eV below HSE06's conduction-band bottom.", "At a charge of 0, with two unpaired electrons and 50% of the atoms' spin on one Ir, it has 4 As at 2.38 to 2.41 Å, where Ga had 4 As at 2.46 Å. At a charge of +1, with one unpaired electron and 46% of the atoms' spin on one Ir, it has 4 As at 2.38 Å, where Ga had 4 As at 2.46 Å. At a charge of −1, with three unpaired electrons and 52% of the atoms' spin on one Ir, it has 4 As at 2.42 Å, where Ga had 4 As at 2.46 Å. At a charge of +2, it has 4 As at 2.36 Å, where Ga had 4 As at 2.46 Å. At a charge of −2, with two unpaired electrons and 55% of the atoms' spin on one Ir, it has 4 As at 2.41 Å, where Ga had 4 As at 2.46 Å.", "The defect's own relaxation in DD-RSH-CAM gained 0.02 eV at +2, 0.02 eV at +1, 0.01 eV at 0, 0.01 eV at −1, 0.01 eV at −2, 0.02 eV at −3 and 0.03 eV at −4.", "At a charge of −1 the defect can capture a hole from the valence-band top, which frees 1.02 eV. The atoms then move, by 1.8 amu^½ Å in mass-weighted distance, and give 0.16 eV to phonons, so the emission peaks at 0.86 eV. Of that relaxation, 0.03 eV is the correction for the cell's size, mostly for the ions' polarisation beyond it. The motion and its forces are only those within the cell. By the forces that set off that motion, the phonons' mean energy is 31 meV, and so the Huang–Rhys factor is 5.1. That makes the band 0.16 eV wide at half its height in the cold, and 0.22 eV at 300 K. The two states' parabolas cross 1.2 eV up, which is the classical barrier to capture without light. Any error in DD-RSH-CAM's gap passes into these energies. Stiff modes rule the phonons' mean energy, so the Huang–Rhys factor is a lower bound. This isn't the light of a transition within Ir's own d or f shells, which wasn't calculated. This hybrid's light, as it's calculated here, wasn't checked against measurement.", "Where Ir has a partly filled d or f shell, its levels are less sure, since its starting structures and spins come from semilocal functionals, and a hybrid too can misplace such a shell. That near the valence-band top, and at so high a charge, (+2/+1) may not lie in the gap at all, given the error of the correction for the cell's size. That near the conduction-band bottom, and at so high a charge, (−1/−2) may not lie in the gap at all, given the error of the correction for the cell's size."]}, "run_times": ["HSE06 single point, with a search for lower states, in our DFT code (48 atoms): 12 s on one H200.", "HSE06 relaxation, with a search for lower states, in our DFT code (48 atoms): 17 s on one H200.", "HSE06 band edges of the host in our DFT code, 2 runs (4 atoms): 5 to 9 s each on 16 vCPUs (AMD EPYC).", "HSE06 relaxation of the host's own cell in our DFT code (4 atoms): 9 s on 8 vCPUs (AMD EPYC).", "HSE06 relaxation, with a search for lower states, in our DFT code, 11 runs (48 atoms): 260 to 724 s each on 8 vCPUs (AMD EPYC, Intel Xeon).", "DD-RSH-CAM single point, with a search for lower states, in our DFT code (48 atoms): 21 s on one H200.", "DD-RSH-CAM relaxation, with a search for lower states, in our DFT code (48 atoms): 13 s on one H100.", "DD-RSH-CAM band edges of the host in our DFT code, 2 runs (4 atoms): 5 to 10 s each on 16 vCPUs (AMD EPYC).", "DD-RSH-CAM relaxation of the host's own cell in our DFT code (4 atoms): 11 s on 8 vCPUs (AMD EPYC).", "DD-RSH-CAM relaxation, with a search for lower states, in our DFT code, 10 runs (48 atoms): 356 to 2,107 s each on 8 vCPUs (AMD EPYC, Intel Xeon).", "HSE06 single point, with a search for lower states, in our DFT code (48 atoms): 322 s on 8 vCPUs (Intel Xeon).", "DD-RSH-CAM single point, with a search for lower states, in our DFT code (48 atoms): 435 s on 8 vCPUs (Intel Xeon).", "HSE06 single point of a reference in our DFT code, 2 runs (1 to 4 atoms): 16 to 31 s each on 8 vCPUs (AMD EPYC).", "r²SCAN single point, with a search for lower states, in our DFT code, 5 runs (48 atoms): 45 to 136 s each on 8 vCPUs (AMD EPYC).", "r²SCAN single point of a reference in our DFT code, 2 runs (1 to 4 atoms): 5 s each on 8 vCPUs (AMD EPYC).", "G₀W₀ of the host in our DFT code (4 atoms): 10 s on 16 vCPUs (AMD EPYC).", "G₀W₀ of a doped supercell in our DFT code (48 atoms): 74 s on 16 vCPUs (AMD EPYC)."]}